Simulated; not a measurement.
{"material": "amorphous SiO₂/largely crystalline HfO₂ with an oxide layer of 50% Ag and 50% V", "family": "dipole layers between amorphous silica and largely crystalline hafnia", "design": {"dopant": "Ag", "codopant": "V", "share": 50}, "added_cations_1e14_per_cm2": {"Ag": 3.63, "V": 3.63}, "method": "Learned potentials made this structure. NEP89 quenched the two films, and PET-MAD relaxed them, and then, with every mass set to 25 u, melted the middle of the stack at 5000 K, held it at 3200 K for 4.5 ps, cooled it to 1400 K in 9 ps and then to 100 K, and relaxed it. r²SCAN at 500 eV (PAW, Γ point, dipole correction) then relaxed it for up to 12 steps, towards 0.12 eV/Å. Atoms tagged 0 stayed where the potentials put them, and those tagged 2 moved as one body. The undoped stacks' and crystalline oxides' values were calculated beforehand in the DFT code, with the same PAW files. A threshold shift is the vacuum step of a blank, which is the same stack with a layer of HfO₂, less this stack's.", "check_against_measurements": "This method missed its check: for six elements, differences between mean shifts were 0.32 V off, where 0.25 was allowed and predicting no change gives 0.44. That supports a large change's direction, and not its size. The other quantities are unchecked. No measured shift was compared for Ag. No measured shift was compared for V.", "limits": "There is no silicon channel, gate metal or fixed charge, and the layer was put at the interface by hand. The potentials have no explicit long-range electrostatics. PET-MAD's energies favour large dipoles more than r²SCAN's do, so it probably exaggerates differences between layers. The slab's free faces can set its gap. The melt's height is fixed by an assumed volume for each oxide, which the added thickness mostly repeats.", "note": "This is one small glass. Its step scatters from glass to glass by 0.6 to 1.2 V, depending on the layer, so only the mean of many is a prediction. A state's shares are as the DFT code divides it among the atoms, and another division would give other shares.", "zero_of_the_shifts": "The blank only adds HfO₂ to HfO₂, which should shift nothing, yet its vacuum step lies 0.26 ± 0.05 V from that of the stack with no layer, for an unknown cause. So the zero of these shifts is unsure by about that much, and those from the blank were mostly more negative than the measured ones.", "threshold_shift_of_all_cells_V": {"mean": -0.588, "standard_error": 0.077, "cells": 123, "mean_from_the_stack_with_no_layer": -0.32}, "r2SCAN": {"vacuum_step_hafnia_less_silica_eV": -0.228, "slab_gap_eV": 1.612, "highest_filled_state_shares": {"Si": 0.01, "O": 0.38, "Hf": 0.01, "V": 0.01, "Ag": 0.59}, "lowest_empty_state_shares": {"Si": 0.02, "O": 0.26, "Hf": 0.01, "V": 0.71, "Ag": 0.0}, "threshold_shift_V": -1.704, "largest_force_left_eV_per_angstrom": 1.093, "dopants": {"Ag": {"effective_coordination_number": 3.69, "oxygen_bond_angstrom": 2.313, "share_of_its_oxygens_on_Si": 0.53, "share_of_its_oxygens_on_Hf": 0.33}, "V": {"effective_coordination_number": 3.52, "oxygen_bond_angstrom": 1.711, "share_of_its_oxygens_on_Si": 0.5, "share_of_its_oxygens_on_Hf": 0.38}}, "Si_O_Si_bridges": 42, "oxygens_on_one_Si": 12, "O_O_bonds": 0}, "structure_from_the_learned_potentials": {"cell_angstrom": [10.5, 10.5, 29.0], "elements": "Si O O O O Si Si O O O Si O Si O O Si Si O Si Si O O O O O O O Si O O Si O O O O O O O Si O Si Si O O Si O Si O O O O Si O O O O Si O O O Si O O Si O O Si O O Si Si Si O Hf Hf O O O O O O O O Hf O Hf O O O O O Hf O Hf O Hf O O O O O Hf Hf O O Hf Hf O O O O O Hf Hf O O O O Hf Hf O O O O Hf Hf O O O O Hf Hf O O Hf Hf O Hf Hf O O O Hf O V V O O Ag O O O V O O O V O Ag Ag O Ag O O", "tags": "00000101101101110010101010110010110000110110010101101101111000011010010022122212111111222121212112212111221211122211112212211211122222211221221111111111111111111111", "positions_angstrom": [[2.89, 8.423, 5.787], [7.888, 6.806, 6.136], [8.286, 2.009, 7.114], [9.665, 8.575, 5.639], [4.387, 8.602, 5.212], [7.54, 0.677, 16.286], [6.776, 9.222, 8.669], [4.365, 3.894, 9.453], [8.857, 7.472, 16.075], [8.072, 8.752, 7.805], [1.934, 1.63, 11.826], [9.013, 4.858, 15.854], [1.938, 3.24, 6.854], [7.227, 0.193, 9.189], [6.198, 5.62, 12.868], [9.309, 5.252, 9.872], [1.843, 8.073, 8.328], [3.144, 2.26, 6.375], [7.587, 6.229, 12.403], [1.388, 6.0, 6.329], [5.958, 2.076, 10.558], [4.971, 0.527, 5.622], [2.777, 0.235, 11.998], [1.742, 9.541, 5.43], [8.153, 5.536, 11.001], [8.966, 5.626, 8.324], [10.471, 6.292, 10.275], [9.337, 6.297, 15.117], [0.643, 9.047, 7.787], [0.4, 2.81, 6.55], [9.969, 2.077, 10.035], [2.182, 4.626, 6.092], [4.807, 9.069, 12.376], [7.97, 2.276, 15.89], [7.006, 9.18, 5.377], [5.868, 2.868, 6.066], [1.496, 6.551, 7.861], [10.315, 5.756, 6.032], [3.518, 9.776, 13.09], [6.16, 8.506, 10.0], [8.16, 8.385, 6.211], [7.177, 0.97, 10.586], [6.661, 10.492, 15.178], [10.125, 0.452, 6.16], [8.85, 5.644, 6.7], [9.909, 3.711, 9.905], [0.329, 9.528, 6.25], [2.015, 7.932, 9.929], [4.987, 1.571, 8.126], [8.56, 1.735, 10.74], [1.561, 6.714, 12.265], [9.874, 1.693, 7.131], [0.528, 1.462, 11.085], [6.909, 10.401, 11.759], [2.157, 7.042, 5.352], [7.288, 7.862, 12.221], [6.241, 8.919, 11.598], [2.415, 5.286, 10.358], [8.71, 6.205, 13.595], [5.635, 9.435, 7.542], [4.702, 1.822, 6.533], [6.578, 3.609, 8.428], [3.113, 8.473, 7.404], [1.491, 6.558, 10.668], [1.723, 2.217, 13.324], [1.97, 3.516, 8.439], [2.799, 3.852, 9.785], [10.328, 1.296, 8.616], [8.047, 4.34, 6.236], [5.442, 2.751, 9.161], [7.188, 3.207, 6.958], [5.518, 9.542, 5.929], [3.634, 2.105, 21.96], [0.133, 0.635, 23.353], [8.82, 7.417, 18.255], [7.129, 2.104, 21.965], [5.378, 4.592, 23.73], [5.384, 7.033, 23.781], [3.55, 6.295, 18.102], [5.385, 9.842, 23.726], [6.897, 3.522, 17.985], [5.449, 3.422, 20.121], [5.409, 5.949, 19.832], [1.814, 7.419, 18.468], [2.741, 2.701, 10.926], [0.068, 4.791, 19.596], [0.13, 4.632, 21.773], [0.128, 7.356, 21.968], [0.139, 9.884, 21.769], [10.466, 8.826, 18.133], [1.886, 9.839, 23.724], [3.721, 9.534, 16.4], [3.631, 4.633, 21.775], [5.424, 7.396, 18.364], [0.131, 2.107, 21.967], [3.614, 4.911, 19.65], [1.853, 8.717, 20.08], [3.632, 7.354, 21.971], [8.879, 4.592, 23.729], [8.865, 3.599, 20.143], [7.136, 7.352, 21.962], [1.974, 2.315, 18.375], [7.211, 4.812, 19.656], [10.409, 8.641, 13.256], [1.886, 1.78, 23.777], [3.634, 0.634, 23.352], [3.657, 10.121, 19.729], [8.878, 7.036, 23.788], [3.664, 8.758, 18.277], [5.398, 0.751, 19.908], [0.16, 6.299, 18.062], [3.638, 9.878, 21.77], [7.132, 5.886, 23.357], [8.88, 3.222, 22.255], [0.475, 6.518, 14.825], [3.7, 0.215, 14.477], [3.723, 3.392, 18.212], [6.79, 0.831, 17.742], [7.13, 0.637, 23.356], [8.881, 8.472, 22.253], [1.951, 0.793, 19.79], [1.879, 4.588, 23.729], [8.886, 9.845, 23.721], [0.678, 0.73, 17.722], [5.36, 2.167, 18.504], [1.881, 8.47, 22.253], [8.888, 8.706, 20.113], [1.844, 8.849, 16.489], [8.895, 0.697, 19.607], [5.379, 1.785, 23.783], [5.381, 3.224, 22.255], [5.384, 8.47, 22.254], [1.875, 7.031, 23.783], [7.132, 9.882, 21.772], [0.127, 5.884, 23.359], [7.234, 10.093, 19.63], [1.932, 3.464, 20.111], [1.882, 3.222, 22.253], [3.629, 5.884, 23.36], [7.106, 6.119, 17.911], [8.88, 1.785, 23.782], [7.133, 4.63, 21.774], [0.05, 10.174, 19.681], [3.843, 0.747, 17.741], [7.531, 3.944, 16.362], [0.258, 10.078, 16.53], [0.744, 0.234, 15.125], [5.366, 8.682, 20.1], [8.219, 9.214, 14.2], [2.245, 2.355, 16.099], [4.148, 2.933, 14.321], [0.426, 3.5, 18.072], [1.112, 7.668, 13.652], [2.666, 8.58, 13.779], [1.842, 5.974, 19.924], [4.958, 8.044, 16.273], [2.909, 1.954, 14.634], [6.297, 4.389, 15.467], [5.577, 6.72, 14.713], [10.331, 2.715, 16.006], [8.849, 6.045, 19.762], [5.422, 3.603, 12.654], [8.982, 10.39, 16.472], [7.127, 8.665, 18.211]]}, "structure_after_r2SCAN": {"cell_angstrom": [10.5, 10.5, 29.0], "elements": "Si O O O O Si Si O O O Si O Si O O Si Si O Si Si O O O O O O O Si O O Si O O O O O O O Si O Si Si O O Si O Si O O O O Si O O O O Si O O O Si O O Si O O Si O O Si Si Si O Hf Hf O O O O O O O O Hf O Hf O O O O O Hf O Hf O Hf O O O O O Hf Hf O O Hf Hf O O O O O Hf Hf O O O O Hf Hf O O O O Hf Hf O O O O Hf Hf O O Hf Hf O Hf Hf O O O Hf O V V O O Ag O O O V O O O V O Ag Ag O Ag O O", "tags": "00000101101101110010101010110010110000110110010101101101111000011010010022122212111111222121212112212111221211122211112212211211122222211221221111111111111111111111", "positions_angstrom": [[2.89, 8.423, 5.787], [7.888, 6.806, 6.136], [8.286, 2.009, 7.114], [9.665, 8.575, 5.639], [4.387, 8.602, 5.212], [7.332, 0.213, 15.986], [6.776, 9.222, 8.669], [4.355, 3.868, 9.478], [8.811, 6.919, 15.834], [8.072, 8.752, 7.805], [1.924, 1.488, 11.706], [9.018, 4.31, 15.472], [1.938, 3.24, 6.854], [7.204, 0.205, 9.158], [6.146, 5.436, 12.518], [9.385, 5.241, 9.841], [1.843, 8.073, 8.328], [3.144, 2.26, 6.375], [7.57, 6.085, 12.242], [1.388, 6.0, 6.329], [5.964, 2.035, 10.552], [4.971, 0.527, 5.622], [2.699, 0.044, 11.814], [1.742, 9.541, 5.43], [8.129, 5.485, 10.824], [8.966, 5.626, 8.324], [10.52, 6.261, 10.336], [9.404, 5.81, 14.845], [0.643, 9.047, 7.787], [0.4, 2.81, 6.55], [9.968, 2.072, 10.024], [2.182, 4.626, 6.092], [4.885, 9.1, 12.167], [7.672, 1.746, 15.386], [7.006, 9.18, 5.377], [5.868, 2.868, 6.066], [1.496, 6.551, 7.861], [10.315, 5.756, 6.032], [3.548, 9.648, 12.893], [6.27, 8.435, 9.975], [8.16, 8.385, 6.211], [7.206, 0.949, 10.572], [6.095, 9.993, 15.261], [10.125, 0.452, 6.16], [8.85, 5.644, 6.7], [9.967, 3.695, 9.879], [0.329, 9.528, 6.25], [2.018, 7.916, 9.926], [4.987, 1.571, 8.126], [8.548, 1.766, 10.708], [1.623, 6.862, 12.352], [9.874, 1.693, 7.131], [0.481, 1.367, 11.048], [7.034, 10.338, 11.713], [2.157, 7.042, 5.352], [7.31, 7.736, 12.229], [6.365, 8.854, 11.564], [2.426, 5.268, 10.44], [8.74, 5.858, 13.354], [5.635, 9.435, 7.542], [4.702, 1.822, 6.533], [6.578, 3.609, 8.428], [3.113, 8.473, 7.404], [1.531, 6.582, 10.79], [1.743, 2.09, 13.194], [1.97, 3.516, 8.439], [2.779, 3.849, 9.806], [10.328, 1.296, 8.616], [8.047, 4.34, 6.236], [5.444, 2.745, 9.168], [7.188, 3.207, 6.958], [5.518, 9.542, 5.929], [3.574, 1.59, 21.586], [0.073, 0.12, 22.979], [8.772, 6.938, 17.979], [7.069, 1.59, 21.591], [5.318, 4.077, 23.356], [5.324, 6.518, 23.407], [3.508, 5.83, 17.769], [5.325, 9.327, 23.352], [6.774, 3.121, 17.507], [5.436, 2.914, 19.746], [5.345, 5.442, 19.49], [1.756, 6.894, 18.134], [2.708, 2.595, 10.831], [-0.018, 4.282, 19.251], [0.07, 4.118, 21.399], [0.068, 6.841, 21.594], [0.078, 9.369, 21.395], [10.475, 8.363, 17.681], [1.826, 9.324, 23.35], [3.778, 9.106, 15.912], [3.57, 4.118, 21.4], [5.372, 6.895, 18.024], [0.071, 1.592, 21.593], [3.56, 4.419, 19.305], [1.798, 8.2, 19.721], [3.571, 6.839, 21.596], [8.819, 4.077, 23.355], [8.778, 3.09, 19.754], [7.075, 6.837, 21.588], [1.87, 1.846, 18.039], [7.151, 4.314, 19.293], [10.507, 8.458, 13.751], [1.825, 1.266, 23.402], [3.574, 0.12, 22.977], [3.587, 9.6, 19.317], [8.817, 6.522, 23.414], [3.395, 8.348, 17.743], [5.319, 0.239, 19.543], [0.076, 5.809, 17.746], [3.577, 9.364, 21.396], [7.072, 5.371, 22.983], [8.82, 2.707, 21.881], [0.535, 6.066, 14.692], [3.669, 0.166, 14.222], [3.648, 2.903, 17.915], [6.867, 0.471, 17.52], [7.07, 0.122, 22.982], [8.821, 7.957, 21.879], [1.888, 0.277, 19.386], [1.819, 4.074, 23.355], [8.825, 9.33, 23.347], [0.483, 0.262, 17.37], [5.285, 1.672, 18.156], [1.82, 7.955, 21.879], [8.865, 8.208, 19.72], [1.715, 8.304, 15.765], [8.875, 0.199, 19.311], [5.319, 1.27, 23.409], [5.32, 2.71, 21.881], [5.324, 7.955, 21.88], [1.815, 6.516, 23.408], [7.072, 9.367, 21.398], [0.066, 5.37, 22.984], [7.2, 9.656, 19.284], [1.844, 2.974, 19.754], [1.822, 2.708, 21.879], [3.568, 5.369, 22.986], [7.048, 5.713, 17.63], [8.819, 1.27, 23.408], [7.072, 4.115, 21.4], [0.019, 9.668, 19.304], [3.83, 0.289, 17.337], [7.479, 3.443, 15.917], [0.082, 9.686, 16.099], [0.727, 0.059, 14.91], [5.201, 8.164, 19.675], [7.209, 8.119, 14.849], [2.163, 2.145, 15.908], [4.134, 2.91, 14.228], [0.301, 2.996, 17.728], [1.25, 7.525, 14.011], [3.028, 8.374, 13.729], [1.786, 5.475, 19.571], [4.905, 7.506, 15.96], [2.94, 1.848, 14.472], [6.344, 4.082, 15.002], [5.26, 6.216, 14.315], [10.277, 2.307, 15.553], [8.783, 5.55, 19.459], [5.456, 3.373, 12.52], [8.792, 9.933, 15.922], [7.07, 8.25, 17.852]]}, "run_times": ["melt and quench of 2 cells with the learned potential PET-MAD, 64 runs (164 atoms): 2,254 to 5,257 s each on 4 vCPUs (AMD EPYC, Intel Xeon).", "r²SCAN relaxation, 126 runs (164 atoms): 85 to 1,202 s each on 16 vCPUs (AMD EPYC, Intel Xeon).", "HSE06 single point, 4 runs (164 atoms): 884 to 1,703 s each on 16 vCPUs (Intel Xeon)."]}